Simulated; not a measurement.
{"material": "ZrO2 with Al on 12.5% of the cation sites and compensating vacancies on 3.12% of the O sites, with the dopants filling adjacent cation planes in turn, normal to the polar phase's a axis, stress-free", "series": ["ZrO2 with 4 Al on cation sites and 2 anion vacancies, in a cell of 32 formula units, stress-free: the dopants' arrangement changes", "ZrO2 with 4 X on cation sites and 2 anion vacancies, in a cell of 32 formula units, with the dopants filling adjacent cation planes in turn, normal to the polar phase's a axis, stress-free: the element X changes"], "method": "Plane-wave PAW DFT in our DFT code, with static nuclei, in a neutral periodic cell of 32 formula units, Zr28Al4O62. Structures were searched with the learned potential PET-MAD, which also proposed the steps, and relaxed on r²SCAN+rVV10's forces at the k-point (¼, ¼, ¼). Values in r²SCAN, PBEsol and LDA are each relaxed again in that functional, on its own lattice, and HSE06's are single points on the r²SCAN+rVV10 structures. Energies, gaps and charges are taken on four k-points that include Γ, after a search for lower electronic states, which also tries spin in the main method, and in the others if the gap is narrow. A gap is between the last filled and the first empty level there, a defect's included. The smooth cutoff is centred at 570 eV, or 510 eV in HSE06. The cell's edges are free and its angles held. The polar phase's long axis is a, its polar and spacer layers alternate along b, and its polar axis is c. Space groups are those of the pure oxides. The starting state was tested for a plateau by relaxing its atoms further, towards 0.001 eV/Å, and then its cell if they moved, and any fall of over 0.5 meV per formula unit was kept. The reversed states and any minimum on a route weren't tested so. Coordinations are Hoppe's effective ones, with their weighted bond lengths. The dopants' and vacancies' sites aren't searched again in the reversed state, so it can differ in energy. Uniform reversal is a climbing elastic band on which the rows of anions along c are held in step, as is the ions' net shift along a and b. The atoms are otherwise free. A barrier is its top over the starting state. That top wasn't tested for a second unstable direction, so a lower way may lie beside it. The polarisation is half the charge that a reversal moves along c, by Berry phases. Those phases, and the images' and the reversed state's energies, are at (¼, ¼, ¼). The steepest slope is the field along c at which the band's own path would run downhill throughout. Nothing is relaxed in a field, so it only estimates the intrinsic coercive field. Real films switch by nuclei and moving walls, at lower fields. The free path holds no atoms, and its barrier depends on the cell's size. It was searched with PET-MAD, on which its way between the saddles rests. The other methods have only the saddle that is highest in the main one.", "known_errors": ["The checks against measurements give mean differences, for r²SCAN+rVV10 unless another method is named. Our marks were set beforehand. A value's is in brackets, and changes between compositions or stresses have to be within 50% of their size, with 80% going the right way.", "The polarisation by the tetragonal route, against spontaneous ones inferred from Y-doped HfO2 films: 12% off on 3 values (mark 20%). This met our marks.", "That polarisation, against √3 times the remanent one of (111) HfO2 films with Ce, Y or Zr: 2.1 times as large on 5 values (mark 20%); the changes are 46% off; 2 of 2 go the right way. This missed our marks. A remanent value counts only the part of a film that is polar and switches.", "The steepest slope of a uniform reversal's energy against its polarisation, on the route where it's least, against the coercive fields along c of (111) HfO2 films with Ce, Y or Zr: 7.7 times as large on 5 values (mark 50%). This missed our marks. Films switch by nuclei and moving walls.", "Barriers have no measured values. Other dopants weren't checked, nor the effects of vacancies or strain.", "VASP's r²SCAN+rVV10 differs by 4% on 22 barriers (of 74 meV per formula unit on average).", "In undoped crystals, on 24 barriers (of 106 meV per formula unit on average), the differences from the RPA are 5% for r²SCAN+rVV10, 7% for r²SCAN, 5% for PBEsol, 9% for LDA and 12% for HSE06.", "The free path is searched twice, the second time harder, and the lower sound one is kept. ", "Our DFT code warns that the Berry phases' mesh is coarse, but 2×2×4 k-points changed 15 polarisations by 0.3% at most.", "Another quasi-random arrangement of the dopants changed 48 uniform barriers by 11% on average, and 37 meV per formula unit at most."], "doubts": ["Some of these results are doubtful; see the notes after them."], "starting_state": {"r²SCAN+rVV10": {"a_b_c_A": [5.219, 5.023, 5.071], "volume_per_cation_site_A3": 33.24, "by_element": {"Al": {"coordination": 5.1, "bond_A": 1.897, "bader_charge_e": 2.59}, "Zr": {"coordination": 6.4, "bond_A": 2.131, "bader_charge_e": 2.69}, "O": {"coordination": 3.2, "bond_A": 2.098, "bader_charge_e": -1.38}}, "mean_anion_shifts_from_fluorite_A": {"tetragonal_along_a": 0.34, "polar_along_c": 0.183, "antipolar_along_c": 0.22}}, "gap_eV": {"r²SCAN+rVV10": 4.17, "HSE06": 5.3}}, "uniform_reversal": {"by the tetragonal structure": {"motion": "The threefold oxygens go back through their fluorite sites, and the same layers end polar.", "no_band_to_a_reversed_state": "In r²SCAN+rVV10 the reversed state relaxed to a structure nearer to the tetragonal phase. It ended 0.29 Å rms from the pure tetragonal phase, with 1 atom over 0.7 Å from its sites, and 9% of the way to the polar phase.", "r²SCAN+rVV10": {"tetragonal_minimum": "yes", "anions'_mean_travel_against_the_cations_A": 0.141, "effective_charge_of_an_anion_over_that_travel_e": -2.02, "images": {"charge_switched_uC_per_cm2": [0.0, 3.9, 7.4, 12.6, 17.4, 22.1, 26.7], "largest_force_left_eV_per_A": 0.03}}, "top": {"r²SCAN+rVV10": {"a_b_c_A": [5.203, 5.034, 5.071], "volume_per_cation_site_A3": 33.21, "by_element": {"Al": {"coordination": 5.0, "bond_A": 1.893, "bader_charge_e": 2.59}, "Zr": {"coordination": 6.3, "bond_A": 2.129, "bader_charge_e": 2.69}, "O": {"coordination": 3.1, "bond_A": 2.095, "bader_charge_e": -1.38}}, "mean_anion_shifts_from_fluorite_A": {"tetragonal_along_a": 0.322, "polar_along_c": 0.142, "antipolar_along_c": 0.173}}, "gap_eV": {"r²SCAN+rVV10": 4.23, "HSE06": 5.37}}}, "with the layers changing roles": {"motion": "The spacer layers turn polar as the polar ones turn into spacers. Halfway is the Pbcn structure, or the tetragonal one where the antipolar shift vanishes.", "polarisation_uC_per_cm2": {"r²SCAN+rVV10": 35.3, "PBEsol": 36.1}, "steepest_slope_as_a_field_there_and_back_MV_per_cm": {"r²SCAN+rVV10": [9.2, 2.3], "PBEsol": [8.7, 2.3]}, "antipolar_shift_near_halfway_A": {"r²SCAN+rVV10": 0.13, "PBEsol": 0.1}, "r²SCAN+rVV10": {"anions'_mean_travel_against_the_cations_A": 0.381, "effective_charge_of_an_anion_over_that_travel_e": -1.98, "images": {"charge_switched_uC_per_cm2": [0.0, 2.6, 4.2, 2.8, 4.4, 6.6, 10.3, 16.6, 27.0, 40.0, 50.6, 58.8, 70.6], "largest_force_left_eV_per_A": 0.04}}, "top": {"r²SCAN+rVV10": {"a_b_c_A": [5.212, 5.042, 5.084], "volume_per_cation_site_A3": 33.4, "by_element": {"Al": {"coordination": 4.7, "bond_A": 1.878, "bader_charge_e": 2.59}, "Zr": {"coordination": 6.3, "bond_A": 2.129, "bader_charge_e": 2.69}, "O": {"coordination": 3.0, "bond_A": 2.089, "bader_charge_e": -1.38}}, "mean_anion_shifts_from_fluorite_A": {"tetragonal_along_a": 0.315, "polar_along_c": -0.132, "antipolar_along_c": 0.209}}, "gap_eV": {"r²SCAN+rVV10": 3.95, "HSE06": 5.08}}}, "across the cation planes": {"motion": "The threefold oxygens go on through a plane of cations, by the Pbcm structure. That moves charge the opposite way to the other two routes.", "polarisation_uC_per_cm2": {"r²SCAN+rVV10": 82.5, "PBEsol": 82.9}, "steepest_slope_as_a_field_there_and_back_MV_per_cm": {"r²SCAN+rVV10": [25.2, 14.5], "PBEsol": [24.0, 13.8]}, "r²SCAN+rVV10": {"anions'_mean_travel_against_the_cations_A": 0.876, "effective_charge_of_an_anion_over_that_travel_e": -2.01, "images": {"charge_switched_uC_per_cm2": [0.0, 8.3, 18.7, 30.7, 43.0, 57.4, 72.0, 85.1, 106.7, 125.8, 141.9, 155.7, 164.9], "largest_force_left_eV_per_A": 0.03}}, "top": {"r²SCAN+rVV10": {"a_b_c_A": [5.245, 4.96, 4.983], "volume_per_cation_site_A3": 32.41, "by_element": {"Al": {"coordination": 5.0, "bond_A": 1.897, "bader_charge_e": 2.59}, "Zr": {"coordination": 6.1, "bond_A": 2.125, "bader_charge_e": 2.66}, "O": {"coordination": 3.0, "bond_A": 2.08, "bader_charge_e": -1.37}}, "mean_anion_shifts_from_fluorite_A": {"tetragonal_along_a": 0.348, "polar_along_c": 0.63, "antipolar_along_c": 0.586}}, "gap_eV": {"r²SCAN+rVV10": 3.27, "HSE06": 4.32}}}}, "easiest_uniform_route": {"r²SCAN+rVV10": "with the layers changing roles", "HSE06": "with the layers changing roles"}, "lowest_free_path_found": {"search": "PET-MAD relaxed 8 paths, towards 2 reversed states. The one that was kept, by its r²SCAN+rVV10 top, began as the route with the layers changing roles, taken as a moving front. It has 1 high summit in PET-MAD, of which r²SCAN+rVV10 refined 1.", "r²SCAN+rVV10": {"barrier_eV_per_cell": 1.33, "barrier_over_the_lowest_uniform_one": 0.92, "rows_of_oxygen_at_the_top": {"under a fifth of the way": 0, "on their way": 1, "over four fifths of the way": 15}}, "top": {"r²SCAN+rVV10": {"a_b_c_A": [5.206, 5.039, 5.089], "volume_per_cation_site_A3": 33.37, "by_element": {"Al": {"coordination": 4.8, "bond_A": 1.875, "bader_charge_e": 2.58}, "Zr": {"coordination": 6.4, "bond_A": 2.133, "bader_charge_e": 2.69}, "O": {"coordination": 3.1, "bond_A": 2.092, "bader_charge_e": -1.38}}, "mean_anion_shifts_from_fluorite_A": {"tetragonal_along_a": 0.322, "polar_along_c": -0.173, "antipolar_along_c": 0.252}}, "gap_eV": {"r²SCAN+rVV10": 3.81, "HSE06": 4.95}}}, "r²SCAN+rVV10_structure_at_the_top_with_the_layers_changing_roles": {"cell_A": [[10.424, 0.0, 0.0], [0.0, 10.084, 0.0], [0.0, 0.0, 10.169]], "fractional_positions": {"Al": "0.0195 0.0133 0.0002; 0.0217 0.9755 0.5518; 0.9572 0.2477 0.2035; 0.9753 0.7445 0.7623", "Zr": "0.9873 0.2454 0.7541; 0.0078 0.5036 0.0127; 0.0266 0.5008 0.5281; 0.9876 0.7712 0.2891; 0.2466 0.9891 0.2641; 0.2328 0.9931 0.7810; 0.2439 0.2497 0.0267; 0.2626 0.2569 0.5298; 0.2337 0.4912 0.2749; 0.2392 0.4978 0.7795; 0.2521 0.7539 0.0264; 0.2616 0.7617 0.5241; 0.5106 0.9921 0.0276; 0.5134 0.9939 0.5299; 0.4871 0.2564 0.2653; 0.4891 0.2606 0.7774; 0.5048 0.5057 0.0130; 0.5197 0.4919 0.5254; 0.4899 0.7568 0.2744; 0.4881 0.7580 0.7753; 0.7441 0.0023 0.2790; 0.7459 0.9879 0.7794; 0.7484 0.2475 0.0067; 0.7614 0.2379 0.5144; 0.7333 0.5127 0.2548; 0.7489 0.4990 0.7665; 0.7789 0.7708 0.0264; 0.7665 0.7595 0.5312", "O": "0.1451 0.0925 0.1238; 0.1626 0.0991 0.6103; 0.0794 0.1191 0.8696; 0.0876 0.3499 0.1485; 0.1387 0.3666 0.4044; 0.1173 0.3638 0.6526; 0.1407 0.3755 0.9023; 0.1725 0.5837 0.1024; 0.0805 0.6111 0.3666; 0.1806 0.5990 0.6083; 0.0815 0.6295 0.8597; 0.1275 0.8359 0.1718; 0.1358 0.9039 0.4165; 0.0977 0.8536 0.6670; 0.1439 0.8947 0.9298; 0.4033 0.1359 0.1241; 0.3124 0.1494 0.3657; 0.4233 0.1508 0.6159; 0.3267 0.1493 0.8660; 0.3436 0.3771 0.1494; 0.3989 0.3867 0.3967; 0.3665 0.3953 0.6502; 0.3874 0.3868 0.9001; 0.4168 0.6481 0.1165; 0.3213 0.6558 0.3578; 0.4276 0.6565 0.6044; 0.3376 0.6454 0.8679; 0.3658 0.8847 0.1475; 0.3948 0.8902 0.3995; 0.3572 0.8919 0.6514; 0.3899 0.8886 0.8999; 0.6588 0.1180 0.1279; 0.5910 0.1194 0.3769; 0.6753 0.0922 0.6123; 0.5845 0.1126 0.8770; 0.5938 0.3761 0.1427; 0.6686 0.3746 0.3926; 0.6173 0.3541 0.6434; 0.6406 0.3722 0.8913; 0.6638 0.6191 0.1045; 0.5762 0.6034 0.3597; 0.6765 0.5998 0.6080; 0.5842 0.6017 0.8509; 0.6157 0.8751 0.1556; 0.6470 0.8684 0.4013; 0.6112 0.8617 0.6517; 0.6396 0.8630 0.9038; 0.9112 0.1367 0.0792; 0.8651 0.1783 0.3402; 0.9239 0.1203 0.6047; 0.8190 0.1643 0.8384; 0.8477 0.3782 0.1463; 0.8686 0.3802 0.6097; 0.8938 0.3952 0.8773; 0.9164 0.6447 0.1244; 0.8329 0.6413 0.3721; 0.9255 0.6399 0.6235; 0.8365 0.6602 0.8617; 0.8625 0.8872 0.1720; 0.8981 0.9025 0.4267; 0.8594 0.8651 0.6742; 0.8937 0.9124 0.9186"}}, "notes_on_the_results": {"doubts": ["The cell that is listed as the polar phase is strongly distorted, and lies 32% of the way to the tetragonal phase. The other energies count from it.", "In r²SCAN, the polar phase relaxed to a structure nearer to the tetragonal phase. It ended 0.32 Å rms from the pure tetragonal phase, with 2 atoms over 0.7 Å from its sites, and 25% of the way to the polar phase.", "In LDA, the polar phase relaxed to a structure nearer to the tetragonal phase. It ended 0.27 Å rms from the pure tetragonal phase, with 0 atoms over 0.7 Å from its sites, and 17% of the way to the polar phase."]}, "run_times": ["tighter r²SCAN+rVV10 relaxations of the phases in our DFT code, 4 runs (94 atoms): 54 to 91 s each on 8 vCPUs (AMD EPYC 9755, Intel Xeon 6975P-C).", "one route's r²SCAN+rVV10 relaxations and elastic bands in our DFT code, with starts and steps from PET-MAD, 3 runs (94 atoms): 759 to 880 s each on 8 vCPUs (AMD EPYC 9755).", "a search for paths with PET-MAD, and its r²SCAN+rVV10 saddles in our DFT code, 2 runs (94 atoms): 578 to 859 s each on 16 vCPUs (Intel Xeon 6975P-C).", "r²SCAN+rVV10 single points in our DFT code, with a search for lower electronic states and Bader charges (94 atoms): 1,443 s on 8 vCPUs (AMD EPYC 9755).", "the phases, bands and saddle relaxed again in r²SCAN, in our DFT code, with steps from PET-MAD (94 atoms): 293 s on 8 vCPUs (AMD EPYC 9755).", "tighter r²SCAN relaxations of the phases in our DFT code (94 atoms): 153 s on 8 vCPUs (AMD EPYC 9755).", "r²SCAN single points in our DFT code, with a search for lower electronic states (94 atoms): 200 s on 8 vCPUs (AMD EPYC 9755).", "the phases, bands and saddle relaxed again in PBEsol, in our DFT code, with steps from PET-MAD (94 atoms): 891 s on 8 vCPUs (AMD EPYC 9755).", "tighter PBEsol relaxations of the phases in our DFT code (94 atoms): 119 s on 8 vCPUs (AMD EPYC 9755).", "PBEsol single points in our DFT code, with a search for lower electronic states (94 atoms): 155 s on 8 vCPUs (AMD EPYC 9755).", "the phases, bands and saddle relaxed again in LDA, in our DFT code, with steps from PET-MAD (94 atoms): 209 s on 8 vCPUs (AMD EPYC 9755).", "tighter LDA relaxations of the phases in our DFT code (94 atoms): 108 s on 8 vCPUs (AMD EPYC 9755).", "LDA single points in our DFT code, with a search for lower electronic states (94 atoms): 47 s on 8 vCPUs (AMD EPYC 9755).", "HSE06 single points in our DFT code, with a search for lower electronic states, 2 runs (94 atoms): 12 to 48 s each on one H100.", "r²SCAN+rVV10 single points in our DFT code, with a search for lower electronic states and Berry phases (94 atoms): 1,299 s on 8 vCPUs (AMD EPYC 9755).", "PBEsol single points in our DFT code, with a search for lower electronic states and Berry phases (94 atoms): 339 s on 8 vCPUs (AMD EPYC 9755)."]}